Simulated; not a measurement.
{"title": "B(CH₃)₃(g) → B(CH₃)₂* + CH₃*, at whichever two nearby dimer atoms give the lowest path (bare Ge and bare Ge) on Ge(001)-2×1", "sort": "dissociative adsorption", "process": "epitaxy on Ge from the vapour, or its doping, pretreatment or contamination", "equation": "B(CH₃)₃(g) → B(CH₃)₂* + CH₃*", "surface": "Ge(001)-2×1: rows of dimers, eight to a cell. It is clean. The site is whichever two nearby dimer atoms give the lowest path (Ge and Ge), which are bare. In the equation, * marks a group on the surface.", "molecules": ["trimethylborane"], "series": [{"series": "dissociative adsorption, as the reaction changes (crystal: Ge; face: (001)-2×1; cover of the other sites: none; at whichever two nearby dimer atoms give the lowest path (bare Ge and bare Ge))", "what_changes": "the reaction", "here": "B(CH₃)₃(g) → B(CH₃)₂* + CH₃*"}, {"series": "dissociative adsorption, as the crystal changes (reaction: B(CH₃)₃(g) → B(CH₃)₂* + CH₃*; face: (001)-2×1; cover of the other sites: none; site: whichever two nearby dimer atoms give the lowest path)", "what_changes": "the crystal", "here": "Ge, at whichever two nearby dimer atoms give the lowest path (bare Ge and bare Ge)"}], "method": {"slab": "The slab has 7 atomic layers, and was built at the bulk's r²SCAN+rVV10 lattice constants. Its lowest two layers are held, as is the underside's ending of H. The top's reconstruction and cover were chosen, and weren't tested against others. For this record DFT relaxed all but the 64 held atoms of the slab's 144 (Ge₁₁₂H₃₂), in a periodic cell of 16.00 by 16.00 Å at 90° (2.56 nm²) that is 27.5 Å high.", "dft": "Plane-wave PAW DFT in our DFT code, with a cutoff of 510 eV (around which the plane waves fade out), the single k-point (0.25, 0.25), Gaussian smearing of 0.02 eV and a dipole correction. Each gas is one molecule in a box, at the same cutoff. Structures were converged on r²SCAN+rVV10's own forces, to 0.03 eV/Å unless a doubt says otherwise, by our optimiser, in which a learned potential only chooses the next point. Each energy is then a single point with a search for lower electronic states, magnetic ones included. The values in HSE06-D3(BJ), rev-vdW-DF2 and RPBE are such single points on r²SCAN+rVV10's structures, and not those methods' own minima or saddles. RPBE has no dispersion term, so can put a state that dispersion binds, as it does a large adsorbed molecule, far too high.", "search": "Paths were searched with the potential PET-MAD (PET-MAD-S 1.6, learned from r²SCAN without spin), with D3(BJ) added. From 10 choices of reacting atoms it relaxed 112 poses with the bonds half made, tried to climb from 16 of them to saddles, and drove the bonds from 10 other starts, and found 17 paths, repeats included. The choices were of these sorts: the two halves go to the two atoms of one dimer; the two halves go to neighbouring atoms of two dimers in one row; the two halves go to facing atoms of two dimer rows; the two halves go to opposite ends of two neighbouring dimers. 4 of the lowest paths were then tried in DFT. The record gives one that runs downhill from the gas if there is one, and otherwise the lowest, preferring those without side reactions. Each saddle has a negative curvature in DFT, and was followed down on both sides. A lower path, or another reaction altogether, may exist. Any barrier between the gas and the path's start wasn't searched for in DFT.", "zero_point_terms": "They are harmonic, from the vibrations of 19 atoms at and around the reacting bonds, with all the others held. Each is for r²SCAN+rVV10's own states, and needn't suit a method whose value is between others. ", "warnings": "The optimiser's points go through the program's interface for dynamics, which can warn of a trajectory's energy whenever the search jumps to an unrelated structure. A real change of electronic state at a given structure shows against its single point, and is then listed as a doubt."}, "known_errors": ["This sort of step missed our check against measurements. Against 3 measured activation energies of hydrides' and HCl's sticking on Si(001) and Ge(001), with zero-point terms added and the lowest of our mechanisms for each, r²SCAN+rVV10 was off by 0.33 eV on average (98% of their mean size), and too low in each. On the same structures the error was 0.26 eV (77%) in HSE06-D3(BJ), 0.21 eV (62%) in rev-vdW-DF2, 0.19 eV (57%) in RPBE. An apparent activation energy of sticking is only a rough measure of the saddle's energy from the gas.", "In 94 random steps of this kind, a second search with two to four times the tries found a path more than 0.1 eV lower, or one with no barrier, in 6, where barriers averaged 1.0 eV. Six slower ones hadn't ended, and neither search can find a mechanism that wasn't among its routes.", "On our structures, mostly of non-metals, VASP's single points repeated 133 of r²SCAN+rVV10's barriers to 0.008 eV on average (1% of their mean size), and 159 reaction energies to 0.012 eV (1%). A finer k-mesh moved such values by under 0.01 eV on average (under 1%), and by 0.17 eV at most.", "Energies are electronic ones, extrapolated to no smearing, with no zero-point, thermal or entropy terms and no spin–orbit coupling. They hold for this slab and coverage, and the slab's size wasn't varied for this case."], "reacting_bonds": {"site_and_mechanism": "the two halves go to the two atoms of one dimer", "bonds_to_form": ["B145–Ge12", "C146–Ge11"], "bonds_to_break": ["B145–C146"]}, "outcome": "One saddle was found on the path.", "values": [{"quantity": "barrier", "definition": "The energy of the saddle less that of the adsorbed complex. The path itself starts 0.12 eV above the latter, and no barrier between those two was calculated.", "eV": {"r²SCAN+rVV10": 0.5, "HSE06-D3(BJ)": 0.57, "rev-vdW-DF2": 0.67, "RPBE": 0.79}, "agreement": "The slab's 3 methods with dispersion span 0.17 eV, or 34% of r²SCAN+rVV10's value.", "zero_point_term_to_add_eV": {"r²SCAN+rVV10": 0.0}}, {"quantity": "saddle's energy from the gas", "definition": "The energy of the saddle less that of the reactants apart. It's negative where the saddle lies below the gas's level.", "eV": {"r²SCAN+rVV10": 0.01, "HSE06-D3(BJ)": 0.01, "rev-vdW-DF2": 0.23, "RPBE": 1.04}, "agreement": "The slab's 3 methods with dispersion agree on the sign, and span 0.22 eV.", "zero_point_term_to_add_eV": {"r²SCAN+rVV10": 0.03}}, {"quantity": "reverse barrier", "definition": "The energy of the saddle less that of the path's end.", "eV": {"r²SCAN+rVV10": 1.25, "HSE06-D3(BJ)": 1.28, "rev-vdW-DF2": 1.09, "RPBE": 1.33}, "agreement": "The slab's 3 methods with dispersion span 0.19 eV, or 15% of r²SCAN+rVV10's value.", "zero_point_term_to_add_eV": {"r²SCAN+rVV10": 0.01}}, {"quantity": "largest rise", "definition": "Each method's own largest rise from one state to a later one, between the reactants and the products, among the states that it calculated. In r²SCAN+rVV10 it's from the adsorbed complex to the saddle.", "eV": {"r²SCAN+rVV10": 0.5, "HSE06-D3(BJ)": 0.57, "rev-vdW-DF2": 0.67, "RPBE": 1.04}, "agreement": "The slab's 3 methods with dispersion span 0.17 eV, or 34% of r²SCAN+rVV10's value.", "zero_point_term_to_add_eV": {"r²SCAN+rVV10": 0.0}}, {"quantity": "adsorption energy", "definition": "The energy of the adsorbed complex less that of the reactants apart. It's negative where the gas binds, before it reacts. Only places near the reacting sites were searched.", "eV": {"r²SCAN+rVV10": -0.49, "HSE06-D3(BJ)": -0.57, "rev-vdW-DF2": -0.44, "RPBE": 0.25}, "agreement": "The slab's 3 methods with dispersion agree on the sign, and span 0.13 eV, or 27% of r²SCAN+rVV10's value. RPBE, without dispersion, has the opposite sign to r²SCAN+rVV10.", "zero_point_term_to_add_eV": {"r²SCAN+rVV10": 0.04}}, {"quantity": "reaction energy", "definition": "The energy of the path's end less that of the reactants apart. It's negative where the step releases energy. The product is the minimum in which this path ends, and may not be the lowest.", "eV": {"r²SCAN+rVV10": -1.24, "HSE06-D3(BJ)": -1.27, "rev-vdW-DF2": -0.85, "RPBE": -0.29}, "agreement": "The slab's 3 methods with dispersion agree on the sign, and span 0.42 eV, or 34% of r²SCAN+rVV10's value. RPBE, without dispersion, has the same sign as r²SCAN+rVV10.", "zero_point_term_to_add_eV": {"r²SCAN+rVV10": 0.03}}], "rate_constants": {"about": "log₁₀ of rates in s⁻¹ over one saddle at one site, by harmonic transition-state theory. Each takes its method's energies, and r²SCAN+rVV10's quantum vibrations of the atoms that the zero-point terms cover, with those under 50 cm⁻¹ raised to that. The spread is that of the methods with dispersion. It isn't the whole error, since tunnelling, other paths, anharmonic motion and the other atoms' entropy are left out. None is given where a barrier is too low for the theory, or from a molecule that the method binds by under 3kT. They haven't been checked against measurements, and aren't rates of growth or etching.", "tables": [{"of": "From the gas over the saddle. It's for a free site and an ideal gas at 1 Torr, and holds while adsorbed molecules mostly desorb again. None is given where they would mostly fill the site.", "rates": [{"celsius": 300, "log10_per_second": {"r²SCAN+rVV10": -0.5, "HSE06-D3(BJ)": -0.4, "rev-vdW-DF2": -2.4, "RPBE": -9.5}, "spread_in_decades": 2.0}, {"celsius": 400, "log10_per_second": {"r²SCAN+rVV10": -0.3, "HSE06-D3(BJ)": -0.3, "rev-vdW-DF2": -2.0, "RPBE": -8.1}, "spread_in_decades": 1.7}, {"celsius": 500, "log10_per_second": {"r²SCAN+rVV10": -0.2, "HSE06-D3(BJ)": -0.2, "rev-vdW-DF2": -1.7, "RPBE": -6.9}, "spread_in_decades": 1.5}]}, {"of": "From the adsorbed complex over the saddle. The molecule can desorb instead, so this doesn't rank gases by how readily they react. ", "rates": [{"celsius": 300, "log10_per_second": {"r²SCAN+rVV10": 7.8, "HSE06-D3(BJ)": 7.1, "rev-vdW-DF2": 6.2, "RPBE": null}, "spread_in_decades": 1.6}, {"celsius": 400, "log10_per_second": {"r²SCAN+rVV10": 8.4, "HSE06-D3(BJ)": 7.8, "rev-vdW-DF2": 7.1, "RPBE": null}, "spread_in_decades": 1.3}, {"celsius": 500, "log10_per_second": {"r²SCAN+rVV10": 8.9, "HSE06-D3(BJ)": 8.4, "rev-vdW-DF2": 7.8, "RPBE": null}, "spread_in_decades": 1.1}]}, {"of": "Backwards from the path's end over the saddle.", "rates": [{"celsius": 300, "log10_per_second": {"r²SCAN+rVV10": 0.6, "HSE06-D3(BJ)": 0.4, "rev-vdW-DF2": 2.1, "RPBE": -0.1}, "spread_in_decades": 1.7}, {"celsius": 400, "log10_per_second": {"r²SCAN+rVV10": 2.2, "HSE06-D3(BJ)": 2.1, "rev-vdW-DF2": 3.5, "RPBE": 1.7}, "spread_in_decades": 1.4}, {"celsius": 500, "log10_per_second": {"r²SCAN+rVV10": 3.5, "HSE06-D3(BJ)": 3.3, "rev-vdW-DF2": 4.6, "RPBE": 3.0}, "spread_in_decades": 1.3}]}]}, "notes": ["A separate search over sites and conformers found no product of this equation alone that lies more than 0.05 eV below this path's."], "states": {"about": "All of these are r²SCAN+rVV10's, unless a key names another method. An atom's number is its place in the cell, and a bonded neighbour is any atom within about 1.3 times the sum of the covalent radii, which at a saddle can be a mere contact. Energies count from the surface before the step, with any arriving gas far away. An imaginary wavenumber is from DFT's curvature along a direction that the optimiser's model gave, so its size is a lower limit. Bader's charges are left out where their basins were doubtful, and on a slab with covalent bonds between like atoms, where their signs can mislead. Löwdin's are on another scale, and are too positive by the electrons that their orbitals miss, as their mean shows. A slab's gap and edges are those of the whole thin slab at its k-points, surface states and underside included, so they aren't the material's own. Those points omit Γ, so they can overstate even the slab's gap, and serve only to compare states. Where a molecule has no bound empty level, its LUMO is a state of its box. The dipole is the whole cell's, and is positive where its positive end is on top.", "in_order": [{"state": "the surface before the step", "is": "a minimum", "bonded_neighbours_Å": {"Ge11": "Ge27 2.44, Ge23 2.44, Ge12 2.53", "Ge12": "Ge24 2.53, Ge28 2.53, Ge11 2.53"}, "loewdin_charges_e": {"Ge11": 0.2, "Ge12": -0.09, "mean of all atoms": 0.03}, "gap_eV": {"r²SCAN+rVV10": 0.72, "HSE06-D3(BJ)": 1.07}, "band_edges_from_the_vacuum_eV": {"r²SCAN+rVV10": {"highest_filled": -5.14, "lowest_empty": -4.41}, "HSE06-D3(BJ)": {"highest_filled": -5.23, "lowest_empty": -4.15}}, "dipole_e_Å": -0.1}, {"state": "the arriving gas", "is": "a molecule of BC₃H₉", "lengths_Å": {"B145–C146": 1.57}, "bonded_neighbours_Å": {"B145": "C154 1.57, C150 1.57, C146 1.57", "C146": "H148 1.09, H149 1.09, H147 1.10, B145 1.57"}, "loewdin_charges_e": {"B145": 0.45, "C146": -0.63, "mean of all atoms": 0.03}, "homo_lumo_gap_eV": {"r²SCAN+rVV10": 6.68, "HSE06-D3(BJ)": 7.56}}, {"state": "the adsorbed complex", "is": "a minimum off the path, the lowest that was found with the gas whole, which may lie at another site", "energy_eV": -0.49, "lengths_Å": {"B145–C146": 1.6, "B145–Ge10": 2.29, "C150–Ge10": 3.0}, "bonded_neighbours_Å": {"Ge10": "B145 2.29, Ge26 2.49, Ge22 2.49, Ge9 2.52", "B145": "C146 1.60, C154 1.60, C150 1.61, Ge10 2.29", "C146": "H149 1.09, H147 1.10, H148 1.10, B145 1.60", "C150": "H151 1.10, H153 1.10, H152 1.10, B145 1.61"}, "loewdin_charges_e": {"Ge10": 0.14, "B145": 0.15, "C146": -0.6, "C150": -0.59, "mean of all atoms": 0.03}, "gap_eV": {"r²SCAN+rVV10": 0.73, "HSE06-D3(BJ)": 1.09}, "dipole_e_Å": -0.32, "other_bonds_since_the_reactants": "Ge10–B145 formed"}, {"state": "the path's start", "is": "a minimum", "energy_eV": -0.37, "lengths_Å": {"B145–Ge12": 3.45, "C146–Ge11": 3.11, "B145–C146": 1.58}}, {"state": "the saddle", "is": "a saddle", "energy_eV": 0.01, "lengths_Å": {"B145–Ge12": 2.3, "C146–Ge11": 2.17, "B145–C146": 1.94}, "angles_deg": {"C146–B145–Ge12": 122, "B145–C146–Ge11": 73}, "imaginary_wavenumber_per_cm": 270, "bonded_neighbours_Å": {"Ge11": "C146 2.17, B145 2.46, Ge27 2.48, Ge23 2.49, Ge12 2.55", "Ge12": "B145 2.30, Ge28 2.47, Ge24 2.48, Ge11 2.55", "B145": "C150 1.58, C154 1.59, C146 1.94, Ge12 2.30, Ge11 2.46", "C146": "H148 1.09, H147 1.09, H149 1.09, B145 1.94, Ge11 2.17"}, "loewdin_charges_e": {"Ge11": 0.32, "Ge12": 0.0, "B145": 0.15, "C146": -0.62, "mean of all atoms": 0.03}, "gap_eV": {"r²SCAN+rVV10": 0.75, "HSE06-D3(BJ)": 1.1}, "dipole_e_Å": 0.15}, {"state": "the path's end", "is": "a minimum", "energy_eV": -1.24, "lengths_Å": {"B145–Ge12": 2.07, "C146–Ge11": 1.97, "B145–C146": 3.78}, "bonded_neighbours_Å": {"Ge11": "C146 1.97, Ge27 2.46, Ge23 2.46, Ge12 2.52", "Ge12": "B145 2.07, Ge28 2.45, Ge24 2.46, Ge11 2.52", "B145": "C150 1.56, C154 1.56, Ge12 2.07", "C146": "H147 1.09, H148 1.09, H149 1.09, Ge11 1.97"}, "loewdin_charges_e": {"Ge11": 0.29, "Ge12": 0.09, "B145": 0.23, "C146": -0.68, "mean of all atoms": 0.03}, "gap_eV": {"r²SCAN+rVV10": 0.73, "HSE06-D3(BJ)": 1.09}, "dipole_e_Å": 0.23}]}, "structures": {"about": "Positions in Å of the reacting groups and the atoms that hold them, with the vacuum along +z. The slab is periodic in its plane, so two bonded atoms may be printed a cell apart. The minima and saddles are r²SCAN+rVV10's.", "the path's start": "Ge11 8.98 8.00 14.94; Ge12 11.40 8.00 15.75; Ge23 8.09 5.87 14.12; Ge24 11.91 6.13 14.13; Ge27 8.09 10.13 14.12; Ge28 11.91 9.87 14.13; B145 9.14 8.06 18.36; C146 7.68 8.15 17.76; H147 7.02 8.09 18.64; H148 7.43 9.09 17.27; H149 7.37 7.30 17.14; C150 9.86 9.39 18.78; H151 9.37 9.74 19.70; H152 10.92 9.27 19.01; H153 9.73 10.20 18.06; C154 9.73 6.65 18.73; H155 9.43 5.85 18.05; H156 10.81 6.64 18.85; H157 9.30 6.38 19.70", "the saddle": "Ge11 8.92 8.01 15.15; Ge12 11.44 8.01 15.56; Ge23 8.14 5.88 14.13; Ge24 11.88 6.06 14.09; Ge27 8.14 10.12 14.12; Ge28 11.88 9.95 14.08; B145 10.01 8.00 17.36; C146 8.09 8.16 17.15; H147 8.24 7.82 18.18; H148 7.75 9.19 17.18; H149 7.29 7.50 16.81; C150 10.37 9.35 18.09; H151 9.76 9.47 19.00; H152 11.42 9.35 18.39; H153 10.20 10.25 17.49; C154 10.31 6.59 18.02; H155 10.01 5.73 17.42; H156 11.38 6.49 18.23; H157 9.79 6.49 18.98", "the path's end": "Ge11 8.69 8.00 15.32; Ge12 11.21 8.00 15.37; Ge23 8.13 5.92 14.13; Ge24 11.89 6.04 14.06; Ge27 8.12 10.08 14.13; Ge28 11.89 9.96 14.06; B145 11.85 8.01 17.34; C146 8.07 8.00 17.19; H147 8.43 7.10 17.70; H148 8.44 8.88 17.71; H149 6.98 8.00 17.22; C150 12.08 9.39 18.03; H151 11.89 9.38 19.11; H152 13.15 9.60 17.92; H153 11.56 10.24 17.58; C154 12.11 6.65 18.04; H155 11.43 5.85 17.72; H156 13.10 6.30 17.71; H157 12.13 6.69 19.13"}, "run_times": ["relaxations with the learned potential PET-MAD and D3(BJ) (144 atoms): 27 s on 8 vCPUs (AMD EPYC).", "r²SCAN+rVV10 relaxation in our DFT code, with the learned potential PET-MAD choosing the steps, 8 runs (144 to 157 atoms): 70 to 658 s each on 16 vCPUs (AMD EPYC, Intel Xeon).", "r²SCAN+rVV10 single point in our DFT code, with a search for lower electronic states, 11 runs (144 to 157 atoms): 153 to 993 s each on 16 vCPUs (AMD EPYC, Intel Xeon, Intel Xeon 6975P-C).", "search for the step's paths with the learned potential PET-MAD and D3(BJ) (157 atoms): 3,362 s on 16 vCPUs (AMD EPYC).", "r²SCAN+rVV10 relaxation of a molecule in our DFT code, with the learned potential PET-MAD choosing the steps (13 atoms): 23 s on 8 vCPUs (AMD EPYC).", "r²SCAN+rVV10 single point of a molecule in our DFT code, with a search for lower electronic states (13 atoms): 23 s on 8 vCPUs (AMD EPYC).", "r²SCAN+rVV10 search for saddles and their ends in our DFT code, with the learned potential PET-MAD choosing the steps (157 atoms): 2,853 s on 16 vCPUs (AMD EPYC).", "rev-vdW-DF2 single point of a molecule in our DFT code, with a search for lower electronic states (13 atoms): 14 s on 8 vCPUs (AMD EPYC).", "RPBE single point of a molecule in our DFT code, with a search for lower electronic states (13 atoms): 8 s on 8 vCPUs (AMD EPYC).", "HSE06-D3(BJ) single point of a molecule in our DFT code, with a search for lower electronic states (13 atoms): 18 s on 8 vCPUs (AMD EPYC).", "rev-vdW-DF2 single point in our DFT code, with a search for lower electronic states (144 atoms): 159 s on 16 vCPUs (AMD EPYC).", "RPBE single point in our DFT code, with a search for lower electronic states (144 atoms): 130 s on 16 vCPUs (AMD EPYC).", "HSE06-D3(BJ) single point in our DFT code, with a search for lower electronic states (144 atoms): 44 s on one H200.", "rev-vdW-DF2 single points on 3 structures in our DFT code, with a search for lower electronic states (157 atoms): 702 s on 16 vCPUs (Intel Xeon).", "RPBE single points on 3 structures in our DFT code, with a search for lower electronic states (157 atoms): 1,875 s on 16 vCPUs (Intel Xeon).", "a run of our DFT code that needed more memory (157 atoms): 1,465 s on 16 vCPUs (AMD EPYC).", "HSE06-D3(BJ) single points on 3 structures in our DFT code, with a search for lower electronic states (157 atoms): 134 s on one H100.", "r²SCAN+rVV10 force constants by finite differences in our DFT code, 4 runs (144 to 157 atoms): 1,263 to 17,078 s each on 16 vCPUs (AMD EPYC, Intel Xeon).", "r²SCAN+rVV10 force constants by finite differences in our DFT code (13 atoms): 212 s on 8 vCPUs (AMD EPYC).", "search for the lowest product with the learned potential PET-MAD and D3(BJ) (157 atoms): 632 s on 16 vCPUs (AMD EPYC)."]}